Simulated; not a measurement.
{"subject": "A step of wet etching: the Si–O bond of Si(OH)₂–O in the ring Si(OH)₂O(SiH₂O)₃, attacked in water by H₃O⁺ (hydrolysis), with 3 further water molecules", "context": "The cluster is a free molecule that stands for one site of SiO₂, with no lattice to hold it. The etchant is met in acid baths. Clusters and etchants are crossed systematically, so this needn't be a workable etch, and one step's rate isn't a film's etch rate.", "cluster_smiles": "O[Si:1]1(O)O[SiH2]O[SiH2]O[SiH2][O:2]1", "etchant_smiles": "[OH3+:3]", "numbered_atoms": "1 is the centre, 2 leaves it, and 3 or an atom like it attacks. Protons on N, O, S and halogens are free to move, so the names are of the starting forms.", "total_charge": 1, "method": {"search": "A learned potential (OrbMol-v2), with a correction for the solvent that we fitted to DFT, searched at random for the complexes, intermediates and saddles, with protons passing directly or by way of the other molecules. It kept only paths on which the named etchant breaks the named bond, though a water may bind the centre too, and which leave the cluster's other bonds whole. So an attack by another of the molecules, on another bond or on a capping group may be faster. Most of that search ran on a quicker network that we taught to copy the potential, which then refined the lowest. All structures are closed shells, so no path by way of radicals, or of the solid's own electrons and holes, was searched.", "structures_and_vibrations": "B3LYP-D4 in PySCF, in a C-PCM continuum of water with SMD's radii (but at least 2 Å for metals), then converged the lowest candidates, followed each saddle downhill to both its ends by relaxations in short steps, and gave the vibrations, by differences of its forces. Its basis is def2-SVP on H to F, and def2-TZVP on heavier atoms without the main groups' f functions, with diffuse functions on N, chalcogens and halogens. Every structure, vibration and energy here is from DFT or beyond. ", "energies": "Final energies are single points by PySCF, in the def2-TZVPD basis with density fitting, in SMD's continuum of water at 25 °C, with SMD18's radii for Br and I and at least 2 Å for each metal. Elements past Kr have def2's scalar-relativistic core potentials, and there is no other relativity, no spin–orbit coupling and no counterpoise correction. The second continuum is C-PCM, with 1.2 times the van der Waals radii (1.32 Å for H, and at least 2.4 Å for metals) and no surface tensions. The values in a vacuum are on the same structures. There most ions with two or more negative charges don't bind their last electrons, which only the basis holds in. CCSD(T) is a composite estimate of its basis limit in a vacuum, with ωB97M-V's solvation energy added: Hartree–Fock in quadruple zeta, MP2's correlation extrapolated from triple and quadruple zeta (both by PySCF), and Psi4's DLPNO-CCSD(T) less its local MP2 in triple zeta, with its normal cut-offs, but for a tight one on pairs and looser ones on triples. The bases are jun-cc-pV(n+d)Z for H, B to F and Al to Cl, cc-pwCVnZ for the d block, and aug-cc-pwCVnZ less its highest diffuse shell for the heavier p block, with core potentials from Cu on. The d block's outer cores and the heavier p block's d shells are correlated, and other cores are frozen. On 14 small reactions of ours, the local approximation was 0.014 eV (0.6% of their mean size) from canonical CCSD(T) on average, and at most 0.04 eV (3%), and bound every complex a little too weakly.", "charges_and_bond_orders": "Charges, Wiberg's bond orders (both in intrinsic atomic orbitals) and frontier levels are ωB97M-V's in SMD. Atoms are numbered by their lines in that point's own structure, and angles are in degrees.", "free_energies": "A free energy adds to each method's energy the zero-point and thermal terms of a rigid rotor and harmonic oscillator, with Grimme's free-rotor entropy for soft modes, at 1 mol/L. Each state is the lowest arrangement that was found for it, with no symmetry number or entropy of conformers, so values are for one bond. Changes of conformer and of hydrogen bonds, the moves of protons away from an intermediate's centre or within the reactants' and products' complexes, and a metal's uptake of water are all taken to be fast.", "barriers_and_rates": "The barrier is the largest rise in free energy along the path, from the separate reactants, their complex, or any intermediate that is reached before that rise's top. B3LYP-D4, with estimated thermal terms, judges which minima off the path are so reached. But where such a minimum seemed deep enough to raise the barrier, and its way in lay within about 30 kJ/mol of that top, ωB97M-V at 25 °C settles it for all methods. Every method's barrier is along the path that is lowest by ωB97M-V, which needn't be its own lowest. Rates are Eyring's, with no tunnelling or recrossing. The continuum is that of pure water at 25 °C at every temperature, which is a rough stand-in for a hot or concentrated bath, and its own entropy is counted in the energy. Bringing molecules together costs a gas's entropy here, so a barrier from the separate reactants probably grows too fast with temperature, by roughly 15 kJ/mol in 100 K, and these rates give no reliable activation energy."}, "known_errors": "These calculations missed their check against measurements, in every method. On 31 measured rates of molecules in water, ωB97M-V's barriers are 13 kJ/mol (17%) off on average, which is over a hundredfold in rate. It orders 49 of 53 clearly different pairs of molecules' rates rightly, but its differences are about as far off as the measured ones are large. Against 19 etch rates of Si, Ge and their compounds, each taken as one site's barrier, it's 27 kJ/mol (30%) off, and orders only 16 of 21 clear pairs rightly, so it doesn't predict selectivities. Its 22 activation energies are 30 kJ/mol (51%) too low on average. No molecule tested an oxidation, fluoride's attack on Si, or any bond of Si or Ge but Si–O, and nothing tested HfO₂, ZrO₂, a low-k film or any III–V compound but AlN. For Si–O bonds, ωB97M-V's barriers are 13 kJ/mol (19%) too high on average for four methylsiloxanes with H₃O⁺ and OH⁻, but 30 (30%) too low against six etch rates of silica. H₃O⁺ has to stay beside the bond, and one of its own few waters attacks, so its barrier is probably higher than in a bath. Water's own path also runs in such a bath, so a barrier above water's doesn't mean that this etchant slows the step. In our own tests, three new searches in place of the one, with an earlier and less thorough way of following them up, moved 102 barriers by 4 kJ/mol (6%) on average, 13 of them by over 10, and by at most 26. Converging and vibrating the structures again in a triple-zeta basis on every atom moved 21 smaller cases' barriers by 1.2 kJ/mol (1.4%) on average, and by at most 4. The forces leave out the grid's response. Adding it, on a finer grid, moved 34 structures' free energies by 0.3 kJ/mol on average (0.4% of a typical barrier), and by at most 3.", "separate_reactants": {"about": "The zero of every level is the cluster alone at 1 mol/L, and the etchant together with its waters at 1 mol/L, each in the continuum.", "cluster": {"centre": "Si2", "centre's_charge": 1.97, "centre's_neighbours": [{"atoms": "Si2–O10", "group": "O(Si), which leaves", "length_ang": 1.622, "bond_order": 0.71, "charge": -1.02, "hydrogen_bonds_accepted": 0}, {"atoms": "Si2–O1", "group": "OH", "length_ang": 1.634, "bond_order": 0.75, "charge": -0.91, "hydrogen_bonds_accepted": 0, "angle_from_the_leaving_atom": 105}, {"atoms": "Si2–O3", "group": "OH", "length_ang": 1.631, "bond_order": 0.76, "charge": -0.91, "hydrogen_bonds_accepted": 0, "angle_from_the_leaving_atom": 111}, {"atoms": "Si2–O4", "group": "O(Si)", "length_ang": 1.618, "bond_order": 0.72, "charge": -1.02, "hydrogen_bonds_accepted": 0, "angle_from_the_leaving_atom": 111}], "highest_filled_eV": -10.744, "lowest_empty_eV": 0.69, "imaginary_modes_counted_as_real_per_cm": ["8i"]}, "etchant_with_its_waters": {"molecules": "H₃O⁺ + 3 H₂O", "highest_filled_eV": -12.24, "imaginary_modes_counted_as_real_per_cm": ["30i"]}}, "mechanism": "associative: the centre takes a new group, and the bond breaks afterwards", "lowest_path_found": [{"point": "the reactants' complex", "molecules": "Si₄H₈O₆ + H₃O⁺ + 3 H₂O", "energy_without_thermal_terms_by_ωB97M-V_kJ_per_mol": -35.7, "centre": "Si2", "centre's_charge": 1.96, "centre's_neighbours": [{"atoms": "Si2–O10", "group": "O(Si), which leaves", "length_ang": 1.62, "bond_order": 0.72, "charge": -1.02, "hydrogen_bonds_accepted": 0}, {"atoms": "Si2–O1", "group": "OH", "length_ang": 1.63, "bond_order": 0.76, "charge": -0.91, "hydrogen_bonds_accepted": 0, "angle_from_the_leaving_atom": 111}, {"atoms": "Si2–O3", "group": "OH", "length_ang": 1.629, "bond_order": 0.75, "charge": -0.9, "hydrogen_bonds_accepted": 1, "angle_from_the_leaving_atom": 110}, {"atoms": "Si2–O4", "group": "O(Si)", "length_ang": 1.626, "bond_order": 0.71, "charge": -1.01, "hydrogen_bonds_accepted": 0, "angle_from_the_leaving_atom": 110}]}, {"point": "saddle 1", "what": "Between the two ends of its descents, Si2–O13 forms.", "unstable_mode_per_cm": "117i", "that_mode_mostly_changes": ["Si2–O13"], "free_energy_at_25_C_kJ_per_mol": {"ωB97M-V": 80.3, "PBE0-D3(BJ)": 83.8, "r²SCAN-D4": 80.6, "LC-ωPBE-D3(BJ)": 86.3, "ωB97M-V in C-PCM": 89.2}, "energy_without_thermal_terms_by_ωB97M-V_kJ_per_mol": 1.8, "note": "By ωB97M-V, with the thermal terms, it lies under a neighbouring minimum, and so is no barrier from that side.", "centre": "Si2", "centre's_charge": 1.91, "centre's_neighbours": [{"atoms": "Si2–O10", "group": "O(Si), which leaves", "length_ang": 1.672, "bond_order": 0.65, "charge": -1.02, "hydrogen_bonds_accepted": 0}, {"atoms": "Si2–O1", "group": "OH", "length_ang": 1.67, "bond_order": 0.68, "charge": -0.84, "hydrogen_bonds_accepted": 1, "angle_from_the_leaving_atom": 98}, {"atoms": "Si2–O3", "group": "OH", "length_ang": 1.643, "bond_order": 0.76, "charge": -0.9, "hydrogen_bonds_accepted": 0, "angle_from_the_leaving_atom": 100}, {"atoms": "Si2–O4", "group": "O(Si)", "length_ang": 1.633, "bond_order": 0.7, "charge": -1.01, "hydrogen_bonds_accepted": 0, "angle_from_the_leaving_atom": 102}, {"atoms": "Si2–O13", "group": "OH₂", "length_ang": 2.28, "bond_order": 0.21, "charge": -0.72, "hydrogen_bonds_accepted": 0, "angle_from_the_leaving_atom": 176}], "other_imaginary_modes_counted_as_real_per_cm": ["8i"]}, {"point": "intermediate 1", "what": "an adduct", "molecules": "Si₄H₁₀O₇ + H₃O⁺ + 2 H₂O", "free_energy_at_25_C_kJ_per_mol": {"ωB97M-V": 84.3, "PBE0-D3(BJ)": 86.2, "r²SCAN-D4": 83.0, "LC-ωPBE-D3(BJ)": 87.8, "ωB97M-V in C-PCM": 97.5}, "energy_without_thermal_terms_by_ωB97M-V_kJ_per_mol": -1.4, "centre": "Si2", "centre's_charge": 1.89, "centre's_neighbours": [{"atoms": "Si2–O10", "group": "O(Si), which leaves", "length_ang": 1.707, "bond_order": 0.61, "charge": -1.03, "hydrogen_bonds_accepted": 0}, {"atoms": "Si2–O1", "group": "OH", "length_ang": 1.686, "bond_order": 0.66, "charge": -0.84, "hydrogen_bonds_accepted": 1, "angle_from_the_leaving_atom": 94}, {"atoms": "Si2–O3", "group": "OH", "length_ang": 1.657, "bond_order": 0.74, "charge": -0.91, "hydrogen_bonds_accepted": 0, "angle_from_the_leaving_atom": 97}, {"atoms": "Si2–O4", "group": "O(Si)", "length_ang": 1.648, "bond_order": 0.68, "charge": -1.01, "hydrogen_bonds_accepted": 0, "angle_from_the_leaving_atom": 98}, {"atoms": "Si2–O13", "group": "OH₂", "length_ang": 1.994, "bond_order": 0.34, "charge": -0.69, "hydrogen_bonds_accepted": 0, "angle_from_the_leaving_atom": 177}]}, {"point": "saddle 2", "what": "Between the two ends of its descents, H23 moves from O13 to O10.", "unstable_mode_per_cm": "360i", "that_mode_mostly_changes": ["O13–H23", "O10–H23"], "free_energy_at_25_C_kJ_per_mol": {"ωB97M-V": 86.4, "PBE0-D3(BJ)": 88.4, "r²SCAN-D4": 83.4, "LC-ωPBE-D3(BJ)": 85.6, "ωB97M-V in C-PCM": 87.6}, "energy_without_thermal_terms_by_ωB97M-V_kJ_per_mol": 15.5, "note": "By ωB97M-V, with the thermal terms, it lies under a neighbouring minimum, and so is no barrier from that side.", "centre": "Si2", "centre's_charge": 1.88, "centre's_neighbours": [{"atoms": "Si2–O10", "group": "OH(Si), which leaves", "length_ang": 1.842, "bond_order": 0.44, "charge": -0.89, "hydrogen_bonds_accepted": 0}, {"atoms": "Si2–O1", "group": "OH", "length_ang": 1.649, "bond_order": 0.72, "charge": -0.89, "hydrogen_bonds_accepted": 0, "angle_from_the_leaving_atom": 87}, {"atoms": "Si2–O3", "group": "OH", "length_ang": 1.634, "bond_order": 0.78, "charge": -0.91, "hydrogen_bonds_accepted": 0, "angle_from_the_leaving_atom": 95}, {"atoms": "Si2–O4", "group": "O(Si)", "length_ang": 1.646, "bond_order": 0.68, "charge": -1.02, "hydrogen_bonds_accepted": 0, "angle_from_the_leaving_atom": 93}, {"atoms": "Si2–O14", "group": "OH₂", "length_ang": 1.913, "bond_order": 0.39, "charge": -0.69, "hydrogen_bonds_accepted": 0, "angle_from_the_leaving_atom": 176}], "other_changing_bonds": [{"atoms": "O10–H23", "length_ang": 1.159, "bond_order": 0.46}, {"atoms": "O13–H23", "length_ang": 1.261, "bond_order": 0.37}]}, {"point": "intermediate 2", "what": "an adduct", "molecules": "Si₄H₁₁O₇⁺ + 3 H₂O", "free_energy_at_25_C_kJ_per_mol": {"ωB97M-V": 87.2, "PBE0-D3(BJ)": 89.5, "r²SCAN-D4": 87.8, "LC-ωPBE-D3(BJ)": 86.8, "ωB97M-V in C-PCM": 89.5}, "energy_without_thermal_terms_by_ωB97M-V_kJ_per_mol": 10.1, "centre": "Si2", "centre's_charge": 1.89, "centre's_neighbours": [{"atoms": "Si2–O10", "group": "OH(Si), which leaves", "length_ang": 1.931, "bond_order": 0.37, "charge": -0.84, "hydrogen_bonds_accepted": 0}, {"atoms": "Si2–O1", "group": "OH", "length_ang": 1.634, "bond_order": 0.75, "charge": -0.9, "hydrogen_bonds_accepted": 0, "angle_from_the_leaving_atom": 85}, {"atoms": "Si2–O3", "group": "OH", "length_ang": 1.642, "bond_order": 0.76, "charge": -0.9, "hydrogen_bonds_accepted": 0, "angle_from_the_leaving_atom": 90}, {"atoms": "Si2–O4", "group": "O(Si)", "length_ang": 1.638, "bond_order": 0.69, "charge": -1.02, "hydrogen_bonds_accepted": 0, "angle_from_the_leaving_atom": 91}, {"atoms": "Si2–O11", "group": "OH₂", "length_ang": 1.849, "bond_order": 0.43, "charge": -0.7, "hydrogen_bonds_accepted": 0, "angle_from_the_leaving_atom": 178}]}, {"point": "saddle 3", "what": "Between the two ends of its descents, Si2–O10 breaks and H26 moves from O12 to O11.", "unstable_mode_per_cm": "425i", "that_mode_mostly_changes": ["O11–H26", "O12–H26"], "free_energy_at_25_C_kJ_per_mol": {"ωB97M-V": 88.9, "PBE0-D3(BJ)": 88.1, "r²SCAN-D4": 84.6, "LC-ωPBE-D3(BJ)": 85.7, "ωB97M-V in C-PCM": 89.1}, "energy_without_thermal_terms_by_ωB97M-V_kJ_per_mol": 20.2, "centre": "Si2", "centre's_charge": 1.9, "centre's_neighbours": [{"atoms": "Si2–O10", "group": "OH(Si), which leaves", "length_ang": 2.022, "bond_order": 0.32, "charge": -0.84, "hydrogen_bonds_accepted": 0}, {"atoms": "Si2–O1", "group": "OH", "length_ang": 1.642, "bond_order": 0.77, "charge": -0.9, "hydrogen_bonds_accepted": 0, "angle_from_the_leaving_atom": 87}, {"atoms": "Si2–O3", "group": "OH", "length_ang": 1.65, "bond_order": 0.72, "charge": -0.89, "hydrogen_bonds_accepted": 0, "angle_from_the_leaving_atom": 82}, {"atoms": "Si2–O4", "group": "O(Si)", "length_ang": 1.641, "bond_order": 0.69, "charge": -1.01, "hydrogen_bonds_accepted": 0, "angle_from_the_leaving_atom": 88}, {"atoms": "Si2–O12", "group": "OH₂", "length_ang": 1.766, "bond_order": 0.52, "charge": -0.76, "hydrogen_bonds_accepted": 0, "angle_from_the_leaving_atom": 180}], "other_changing_bonds": [{"atoms": "O11–H26", "length_ang": 1.225, "bond_order": 0.4}, {"atoms": "O12–H26", "length_ang": 1.183, "bond_order": 0.43}]}, {"point": "the products' complex", "molecules": "Si₄H₁₀O₇ + H₃O⁺ + 2 H₂O", "energy_without_thermal_terms_by_ωB97M-V_kJ_per_mol": -17.3, "centre": "Si2", "centre's_charge": 1.97, "centre's_neighbours": [{"atoms": "Si2–O10", "group": "OH(Si), which leaves", "length_ang": 3.724, "bond_order": 0, "charge": -0.88, "hydrogen_bonds_accepted": 1}, {"atoms": "Si2–O1", "group": "OH", "length_ang": 1.619, "bond_order": 0.79, "charge": -0.93, "hydrogen_bonds_accepted": 0}, {"atoms": "Si2–O3", "group": "OH", "length_ang": 1.632, "bond_order": 0.76, "charge": -0.91, "hydrogen_bonds_accepted": 0}, {"atoms": "Si2–O4", "group": "O(Si)", "length_ang": 1.62, "bond_order": 0.71, "charge": -1.01, "hydrogen_bonds_accepted": 0}, {"atoms": "Si2–O12", "group": "OH", "length_ang": 1.646, "bond_order": 0.7, "charge": -0.88, "hydrogen_bonds_accepted": 1}], "imaginary_modes_counted_as_real_per_cm": ["38i"]}], "barrier": {"range_over_the_methods_kJ_per_mol": 9.7, "that_range_as_percent_of_ωB97M-V's_barrier": 11, "by_ωB97M-V_it_runs": "from the separate reactants to saddle 3", "its_parts_by_ωB97M-V_kJ_per_mol": {"energy_in_a_vacuum": -23.9, "the_continuum": 44.1, "zero_point_energy": 4.7, "thermal_enthalpy": -5.2, "minus_T_times_entropy": 69.1}, "the_same_rise_by_the_structures'_B3LYP-D4_kJ_per_mol": 96.8}, "rates": [{"celsius": 25, "barrier_by_ωB97M-V_kJ_per_mol": 88.9, "log10_of_the_rate_per_second_with_1_mol_per_L_of_etchant": {"ωB97M-V": -2.8, "PBE0-D3(BJ)": -2.9, "r²SCAN-D4": -2.6, "LC-ωPBE-D3(BJ)": -2.6, "ωB97M-V in C-PCM": -4.3}, "log10_of_the_dilute_rate_constant_from_the_separate_reactants_by_ωB97M-V_L_per_mol_s": -2.8}, {"celsius": 80, "barrier_by_ωB97M-V_kJ_per_mol": 101.1, "log10_of_the_rate_per_second_with_1_mol_per_L_of_etchant": {"ωB97M-V": -2.1, "PBE0-D3(BJ)": -2.1, "r²SCAN-D4": -1.9, "LC-ωPBE-D3(BJ)": -1.9, "ωB97M-V in C-PCM": -3.4}}, {"celsius": 160, "barrier_by_ωB97M-V_kJ_per_mol": 118.5, "log10_of_the_rate_per_second_with_1_mol_per_L_of_etchant": {"ωB97M-V": -1.3, "PBE0-D3(BJ)": -1.3, "r²SCAN-D4": -1.1, "LC-ωPBE-D3(BJ)": -1.2, "ωB97M-V in C-PCM": -2.4}}], "net_reaction": {"about": "That bond's reaction with the neutral reagent, between separate molecules in the continuum with no explicit water, each at 1 mol/L but for water, which is pure. Against eight measured equilibria, ωB97M-V's net reactions are 28 kJ/mol (109%) too favourable for the four in which HF replaces a borate's OH, and 6 (47%) off on average for the rest.", "smiles": "O + O[Si]1(O)O[SiH2]O[SiH2]O[SiH2]O1 >> O[SiH2]O[SiH2]O[SiH2]O[Si](O)(O)O", "free_energy_at_25_C_kJ_per_mol": {"ωB97M-V": 27.7, "PBE0-D3(BJ)": 26.9, "r²SCAN-D4": 25.2, "LC-ωPBE-D3(BJ)": 29.2, "CCSD(T)": 32.8, "ωB97M-V in C-PCM": 27.3}, "energy_without_thermal_terms_by_ωB97M-V_kJ_per_mol": -7.5}, "other_saddles_or_held_points": {"about": "These are the structures' own B3LYP-D4 energies, with no thermal terms, above the reactants' complex. None is on the paths above.", "list": [{"between": ["the products' complex", "an adduct"], "is_a_saddle": true, "energy_kJ_per_mol": 81.0, "changing_bonds_ang": ["Si–O 2.17"]}, {"between": ["intermediate 2", "an adduct"], "is_a_saddle": true, "energy_kJ_per_mol": 81.5, "changing_bonds_ang": ["O–H 1.23", "O–H 1.18"]}, {"between": ["the products' complex", "intermediate 1"], "is_a_saddle": true, "energy_kJ_per_mol": 92.2, "changing_bonds_ang": ["Si–O 2.34", "O–H 1.10", "O–H 1.34"]}]}, "starts_in_the_search": 9606, "series": ["Si(OH)₂ in a ring of O and SiH₂, in which what changes is the ring's size", "Si(OH)₂–O in the ring Si(OH)₂O(SiH₂O)₃ with each etchant"], "structures_ang": {"the separate cluster": ["O -2.211 0.746 1.467", "Si -0.635 1.121 1.252", "O -0.137 2.342 2.213", "O -0.339 1.629 -0.256", "Si 0.154 1.433 -1.803", "O 0.907 -0.010 -1.973", "Si 0.904 -1.643 -1.851", "O 0.409 -2.089 -0.355", "Si 0.445 -1.830 1.262", "O 0.181 -0.243 1.573", "H -2.886 1.430 1.338", "H -0.275 2.275 3.170", "H -1.032 1.480 -2.681", "H 1.126 2.494 -2.123", "H -0.047 -2.215 -2.824", "H 2.286 -2.110 -2.078", "H 1.777 -2.171 1.799", "H -0.627 -2.641 1.869"], "the reactants' complex": ["O 2.566 1.363 2.272", "Si 1.394 0.729 1.333", "O 0.108 1.722 1.444", "O 0.995 -0.743 1.897", "Si 0.308 -2.210 1.685", "O -0.240 -2.322 0.120", "Si 0.433 -2.685 -1.356", "O 1.562 -1.568 -1.719", "Si 2.251 -0.085 -1.634", "O 1.868 0.624 -0.213", "O -2.447 -0.643 -0.243", "O -1.377 0.795 -2.003", "O -2.403 0.731 1.871", "O -0.491 3.087 -0.780", "H 3.385 0.862 2.409", "H -0.104 2.293 0.657", "H -0.865 -2.333 2.566", "H 1.324 -3.254 1.913", "H -0.667 -2.641 -2.334", "H 1.087 -4.003 -1.276", "H 1.742 0.760 -2.730", "H 3.714 -0.262 -1.707", "H -2.038 -0.023 -0.986", "H -1.783 -1.361 -0.102", "H -2.472 -0.089 0.646", "H -1.969 1.024 -2.736", "H -1.073 1.654 -1.620", "H -1.487 1.102 1.853", "H -2.448 0.174 2.665", "H 0.275 3.505 -1.208", "H -1.149 3.795 -0.685"], "saddle 1": ["O 0.198 1.147 0.591", "Si -0.106 0.705 -0.991", "O -1.269 1.515 -1.822", "O 0.072 -0.887 -1.308", "Si 0.658 -2.323 -0.795", "O 2.274 -2.207 -0.549", "Si 3.722 -1.601 -1.019", "O 3.530 -0.105 -1.650", "Si 2.612 0.949 -2.514", "O 1.269 1.353 -1.687", "O -3.351 1.993 1.496", "O -1.740 -1.440 2.454", "O -2.036 -0.051 -0.043", "O -1.236 1.094 2.707", "H 1.044 1.609 0.707", "H -0.910 2.142 -2.469", "H 0.386 -3.314 -1.854", "H 0.042 -2.701 0.491", "H 4.305 -2.491 -2.046", "H 4.584 -1.496 0.172", "H 2.246 0.312 -3.799", "H 3.413 2.170 -2.720", "H -2.099 1.513 2.376", "H -3.336 2.931 1.241", "H -4.230 1.842 1.881", "H -0.995 -2.059 2.527", "H -2.479 -1.857 2.925", "H -2.588 0.673 0.316", "H -1.934 -0.669 0.710", "H -1.431 0.101 2.781", "H -0.615 1.152 1.892"], "intermediate 1": ["O 0.243 1.150 0.636", "Si -0.251 0.620 -0.886", "O -1.354 1.489 -1.766", "O -0.031 -0.979 -1.215", "Si 0.679 -2.390 -0.820", "O 2.273 -2.154 -0.506", "Si 3.631 -1.347 -0.946", "O 3.299 -0.316 -2.172", "Si 2.239 0.787 -2.782", "O 1.141 1.221 -1.669", "O -3.168 1.978 1.575", "O -1.588 -1.441 2.375", "O -1.908 0.029 0.053", "O -1.044 1.080 2.816", "H 1.112 1.581 0.633", "H -0.940 2.072 -2.419", "H 0.527 -3.304 -1.970", "H 0.078 -2.950 0.407", "H 4.636 -2.317 -1.422", "H 4.115 -0.593 0.229", "H 1.587 0.168 -3.958", "H 3.016 1.981 -3.173", "H -1.908 1.509 2.517", "H -3.158 2.909 1.301", "H -4.063 1.814 1.918", "H -0.865 -2.089 2.413", "H -2.357 -1.879 2.775", "H -2.453 0.753 0.443", "H -1.795 -0.628 0.782", "H -1.247 0.092 2.857", "H -0.446 1.156 1.973"], "saddle 2": ["O 1.223 -0.398 1.391", "Si 0.948 0.062 -0.169", "O 1.750 -0.501 -1.477", "O -0.127 1.285 -0.407", "Si -1.566 1.802 0.173", "O -1.734 1.349 1.740", "Si -1.751 0.172 2.878", "O -1.624 -1.303 2.169", "Si -0.908 -2.214 1.020", "O -0.364 -1.230 -0.226", "O 1.681 3.311 1.509", "O 0.807 -2.360 -3.332", "O -1.495 -1.474 -2.349", "O 2.370 1.331 -0.004", "H 1.949 0.013 1.881", "H 1.383 -1.226 -2.028", "H -1.586 3.275 0.117", "H -2.660 1.209 -0.624", "H -0.625 0.387 3.807", "H -3.049 0.213 3.579", "H -1.935 -3.069 0.396", "H 0.197 -3.002 1.583", "H -0.941 -1.308 -1.228", "H 2.416 3.795 1.918", "H 1.166 3.986 1.038", "H 1.136 -2.154 -4.222", "H 0.953 -3.313 -3.216", "H -1.767 -0.619 -2.723", "H -0.741 -1.810 -2.908", "H 2.746 1.642 -0.844", "H 2.147 2.150 0.558"], "intermediate 2": ["O 0.224 0.221 1.415", "Si -1.168 -0.063 0.606", "O -2.509 -0.665 1.339", "O -1.165 0.179 -1.013", "Si -0.156 0.134 -2.300", "O 1.396 0.279 -1.793", "Si 2.639 -0.294 -0.896", "O 2.175 -1.647 -0.092", "Si 1.047 -2.419 0.795", "O -0.488 -1.855 0.374", "O -1.884 1.626 0.839", "O -0.516 3.559 -0.047", "O 1.425 2.660 1.645", "O -1.889 -3.345 -1.118", "H 0.569 1.134 1.560", "H -2.506 -1.610 1.547", "H -0.328 -1.156 -3.002", "H -0.461 1.281 -3.174", "H 3.742 -0.676 -1.798", "H 3.055 0.747 0.062", "H 1.267 -2.234 2.234", "H 1.036 -3.840 0.403", "H -1.069 -2.466 -0.233", "H -0.288 3.489 -0.988", "H -1.367 2.431 0.435", "H -2.183 1.870 1.731", "H 0.316 3.367 0.450", "H 2.352 2.536 1.387", "H 1.454 3.119 2.501", "H -1.900 -3.003 -2.028", "H -2.819 -3.360 -0.841"], "saddle 3": ["O 1.453 -0.628 2.594", "Si 0.735 -0.634 1.117", "O 1.590 -0.900 -0.269", "O -0.783 -0.033 0.949", "Si -1.682 0.802 -0.130", "O -1.089 0.523 -1.650", "Si 0.136 1.022 -2.643", "O 1.268 1.814 -1.767", "Si 2.244 1.878 -0.459", "O 1.435 1.246 0.868", "O -1.783 -3.195 0.211", "O 0.135 -2.280 1.343", "O -1.801 -2.216 -2.215", "O 0.504 2.919 2.562", "H 2.030 0.121 2.801", "H 1.517 -1.779 -0.666", "H -1.605 2.247 0.162", "H -3.060 0.289 -0.089", "H 0.707 -0.177 -3.281", "H -0.408 1.972 -3.630", "H 2.485 3.296 -0.134", "H 3.489 1.133 -0.688", "H 1.063 1.916 1.552", "H -1.835 -2.819 -0.727", "H -2.593 -2.912 0.669", "H -0.809 -2.724 0.786", "H 0.754 -2.976 1.616", "H -1.610 -1.260 -2.150", "H -2.659 -2.275 -2.663", "H -0.456 3.018 2.457", "H 0.628 2.611 3.474"], "the products' complex": ["O 0.801 1.961 1.738", "Si 0.005 0.776 2.502", "O 0.341 0.866 4.097", "O 0.387 -0.667 1.872", "Si 0.169 -2.118 1.172", "O 0.310 -1.944 -0.477", "Si 1.560 -2.060 -1.567", "O 2.543 -0.769 -1.402", "Si 2.758 0.859 -1.365", "O 1.401 1.631 -0.843", "O -3.283 -0.166 0.477", "O -1.633 0.883 2.374", "O -1.860 -0.615 -1.511", "O -0.873 1.661 -2.311", "H 1.007 1.863 0.771", "H 1.255 1.026 4.376", "H 1.228 -3.035 1.632", "H -1.193 -2.612 1.433", "H 0.935 -2.070 -2.902", "H 2.341 -3.275 -1.276", "H 3.808 1.162 -0.377", "H 3.106 1.303 -2.731", "H -1.082 -1.138 -1.185", "H -2.485 -0.430 -0.666", "H -2.699 0.179 1.199", "H 0.589 1.673 -1.411", "H -3.669 -0.989 0.819", "H -2.085 1.643 2.772", "H -1.501 0.273 -1.844", "H -1.440 2.421 -2.093", "H -0.738 1.707 -3.273"]}, "run_times": ["search by a learned potential (OrbMol-v2) plus a model of solvation (31 atoms): 1,394 s on 32 vCPUs (Intel Xeon).", "convergence of saddles, with the descents to their ends, by B3LYP-D4 in C-PCM water, in PySCF, 6 runs (31 atoms): 849 to 1,773 s each on 16 vCPUs (AMD EPYC).", "relaxation of the lowest candidates by B3LYP-D4 in C-PCM water, in PySCF, 4 runs (31 atoms): 641 to 909 s each on 16 vCPUs (AMD EPYC, Intel Xeon).", "vibrations by B3LYP-D4 in C-PCM water, in PySCF, 7 runs (31 atoms): 813 to 1,205 s each on 32 vCPUs (AMD EPYC, Intel Xeon).", "search by a learned potential (OrbMol-v2) plus a model of solvation, 3 runs (13 to 21 atoms): 283 to 364 s each on 16 vCPUs (AMD EPYC).", "relaxation of the lowest candidates by B3LYP-D4 in C-PCM water, in PySCF, 2 runs (18 to 21 atoms): 248 to 342 s each on 8 vCPUs (AMD EPYC).", "vibrations by B3LYP-D4 in C-PCM water, in PySCF, 2 runs (18 to 21 atoms): 242 to 513 s each on 16 vCPUs (AMD EPYC).", "relaxation of the lowest candidates by B3LYP-D4 in C-PCM water, in PySCF, 2 runs (3 to 13 atoms): 17 to 107 s each on 4 vCPUs (AMD EPYC).", "vibrations by B3LYP-D4 in C-PCM water, in PySCF, 2 runs (3 to 13 atoms): 7 to 149 s each on 4 vCPUs (AMD EPYC, Intel Xeon).", "search by a learned potential (OrbMol-v2) plus a model of solvation (3 atoms): 10 s on 4 vCPUs (AMD EPYC).", "def2-TZVPD single points in PySCF, in four functionals in SMD water, and in ωB97M-V also in C-PCM and a vacuum, 7 runs (31 atoms): 685 to 1,138 s each on 8 vCPUs (AMD EPYC, Intel Xeon).", "def2-TZVPD single points in PySCF, in four functionals in SMD water, and in ωB97M-V also in C-PCM and a vacuum, 4 runs (3 to 21 atoms): 18 to 651 s each on 4 vCPUs (AMD EPYC, Intel Xeon)."]}